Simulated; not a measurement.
{"property": "XPS core-level shifts at a defect", "host": "zinc-blende CdTe", "formula": "CdTe", "space_group": "F-43m", "defect": "I on a site of Te", "symbol": "I_Te(+1)", "charge": 1, "series": ["Core-level shifts of the host's atoms around a guest on a site of Te in zinc-blende CdTe"], "method": "Every value is calculated by DFT, and not measured, in the plane-wave PAW program VASP 6.6.1. The cell has 216 sites, on a lattice from r²SCAN in our DFT code, with one mean-value k-point, a cutoff of 320 eV and the PAW files Cd, I_GW and Te_GW. The start is the lowest state of this charge in an earlier search of many sites, shapes and spins, in r²SCAN and HSE06. Its relaxation is in the meta-GGA r²SCAN, as a closed shell. That state's bonds, charges and core levels are used to choose at most three atoms, within 5.5 Å of the defect. On that structure, r²SCAN, the screened hybrid HSE06 and the GGA PBEsol give each one's binding energy as the difference of two total energies (ΔSCF), without and with a whole core hole. Its electron leaves the cell, the valence electrons relax, and the atoms and the other core electrons are held. The hole has no spin, and there is no spin–orbit coupling. Such an energy holds a constant of the PAW file, so only its shift is given, from a reference in the same supercell. Our own code aligns each cell with the perfect one by its far atoms' core levels, and takes out the potential of a charged defect's images, as Kumagai and Oba's point charges (Phys. Rev. B 89, 195205) in the crystal's calculated static permittivity. Bader charges are from critic2, with the smooth valence density summed in the whole density's basins, so they can differ from all-electron ones. The warm-ups start from neutral atoms' density, which in a charged cell draws a harmless warning from VASP's mixer (BRMIX).", "definitions": "A positive shift is to a higher binding energy. It's that between two peaks of one sample, with one Fermi level, in the limit of few defects. A defect that moves the Fermi level also moves all the peaks together, which isn't counted. A charged defect's own potential is counted, with no screening by free carriers or by a nearby defect of the other sign. The initial-state part is from the Kohn–Sham core level in the ground state, and the screening part is the rest, which is negative where the electrons screen the hole better than at the reference. The final state is the one that an SCF with a closed shell reached, and there are no satellites, widths or intensities. Few atoms lie beside a dilute defect, so a shift doesn't show that its peak could be seen. A small v is a vacancy.", "lab_check": "This method missed its lab check, whose mark was a mean miss of 25%. On 36 shifts of a host's atom with one or two known bonds changed, r²SCAN's mean miss was 0.63 eV, or 56% of the measured shifts' mean size (59% in HSE06 and 52% in PBEsol). Of the 34 that were measured at 0.3 eV or more, it gave 33 the right sign and 1 almost no shift, but it gave the smaller shift of Si–H in silicon the wrong sign. All are lines of O, C, Si, Ge or As, so no metal's line was checked, and none was measured at a lone defect in a bulk crystal. They are of the same bond at a surface, at an interface or in a film, where its strain, screening and charge differ. Our shift was too large in 13 of the 14 where our defect was charged (mostly O–H), and too small in 15 of the 22 where it was neutral. On 6 shifts between two forms of a guest, mostly in heavily doped or implanted samples, r²SCAN's mean miss was 2.55 eV (89%), with every sign right. Most of that miss is from two shifts in SiO₂ between forms of opposite charge, which it made about 2.5 times too large.", "known_error": "In our tests in r²SCAN, a cell about twice as large moved 35 shifts at 16 charged defects by a mean 0.02 eV (1.5% of their mean size) and at most 0.08, and 12 shifts at 6 neutral ones by a mean 0.04 eV (6%) and at most 0.15, at a deep defect in silicon. A cutoff of 600 eV with harder PAW files for the light elements moved 20 shifts by a mean 0.01 eV (0.7%). Like atoms' core levels in the perfect cells differ by up to 0.04 eV, and mostly by under 0.01, so a shift of under 0.1 eV means little. Searching 61 defects again, with three times the random moves, found a lower state at 7 of their 183 stable charges (4%).", "notes": ["I's own line isn't given, as this defect is the reference for I's other forms in this crystal."], "lines": [{"line": "Cd 3d", "atom": "Cd5", "which": "the Cd whose bonds the defect changes most, or one of several such, which is on or near a site of its own, 3.1 Å from the nearest part of the defect", "neighbours_in_r²SCAN": "3 Te at 2.79 to 2.80 Å and 1 I at 3.11 Å", "Bader_charge_in_r²SCAN_e": 0.62, "against": "the line of Cd in the perfect crystal", "shift_eV": {"r²SCAN": 0.52, "HSE06": 0.55, "PBEsol": 0.48}, "agreement_between_methods": "The three methods agree on the sign. They span 0.07 eV, or 14% of their mean size.", "parts_in_r²SCAN_eV": {"initial_state": 0.47, "screening": 0.05}, "alignment_and_images_included_in_r²SCAN_eV": 0.18, "reference_sites_in_r²SCAN": [{"neighbours": "4 Te at 2.84 Å", "Bader_charge_e": 0.6}]}, {"line": "Te 3d", "atom": "Te15", "which": "of the Te at and around the defect, the one with the largest initial-state shift, which is on or near a site of its own, 4.7 Å from the nearest part of the defect", "neighbours_in_r²SCAN": "4 Cd at 2.79 to 2.86 Å", "Bader_charge_in_r²SCAN_e": -0.59, "against": "the line of Te in the perfect crystal", "shift_eV": {"r²SCAN": 0.31, "HSE06": 0.31, "PBEsol": 0.29}, "agreement_between_methods": "The three methods agree on the sign. They span 0.02 eV, or 7% of their mean size.", "parts_in_r²SCAN_eV": {"initial_state": 0.3, "screening": 0.01}, "alignment_and_images_included_in_r²SCAN_eV": 0.18, "reference_sites_in_r²SCAN": [{"neighbours": "4 Cd at 2.84 Å", "Bader_charge_e": -0.6}]}], "structure_in_r²SCAN": {"shape": "One I lies on a 4-fold site of Te, with 4 Cd at 3.09 to 3.11 Å.", "largest_force_eV_per_Å": 0.02, "triplet_above_the_closed_shell_at_this_structure_and_k_point_eV": 1.66, "nearest_and_most_shifted_atoms": {"columns": "atom, x, y and z (Å from the defect's middle), Bader charge (e), and initial-state shift (eV; Cd 3d and Te 3d) from its own site in the perfect crystal, or for one of the defect's own atoms from its reference", "rows": ["I1 0.000 0.000 0.000 -0.50 –", "Cd2 1.782 -1.783 1.780 +0.62 +0.47", "Cd3 -1.793 1.793 1.781 +0.62 +0.47", "Cd4 -1.791 -1.789 -1.797 +0.62 +0.47", "Cd5 1.794 1.796 -1.800 +0.62 +0.47", "Te6 -3.293 -0.025 3.286 -0.59 +0.30", "Te7 -0.028 -3.292 3.287 -0.59 +0.30", "Te8 3.291 0.028 3.289 -0.59 +0.30", "Te9 3.291 -3.291 -0.031 -0.59 +0.30", "Te10 0.027 3.293 3.289 -0.59 +0.30", "Te11 -3.293 -3.290 0.023 -0.59 +0.30", "Te12 3.290 3.294 0.025 -0.59 +0.30", "Te13 -3.293 3.294 -0.033 -0.58 +0.30", "Te14 0.028 -3.291 -3.298 -0.59 +0.30", "Te15 3.290 -0.027 -3.298 -0.59 +0.30", "Te16 -3.294 0.030 -3.297 -0.59 +0.30"]}, "primitive_cell_Å": ["3.2787 -3.2787 0.0000", "-3.2787 0.0000 -3.2787", "3.2787 3.2787 0.0000"], "supercell_matrix": [[-3, -6, -3], [-3, 0, 3], [-3, 0, -3]], "nearest_image_Å": 19.7}, "run_times": ["r²SCAN relaxation in VASP, with core levels and a triplet's single point (216 atoms): 1,737 s on 16 vCPUs (Intel Xeon).", "r²SCAN relaxation of the perfect cell in VASP, with core levels (216 atoms): 1,719 s on 16 vCPUs (AMD EPYC).", "r²SCAN single point in VASP, and its Bader charges in critic2, 2 runs (216 atoms): 1,287 to 2,111 s each on 16 vCPUs (AMD EPYC, Intel Xeon).", "r²SCAN single points without a core hole and with each, in VASP, from a semilocal warm-up, 3 runs (216 atoms): 1,744 to 4,243 s each on 16 vCPUs (Intel Xeon).", "HSE06 single point without a core hole, in VASP, from a semilocal warm-up, 2 runs (216 atoms): 5,361 to 5,432 s each on 16 vCPUs (Intel Xeon).", "HSE06 single point with a core hole, in VASP, from a semilocal warm-up, 4 runs (216 atoms): 4,794 to 10,047 s each on 16 vCPUs (AMD EPYC).", "PBEsol single points without a core hole and with each, in VASP, from a semilocal warm-up, 3 runs (216 atoms): 1,318 to 2,515 s each on 16 vCPUs (AMD EPYC, Intel Xeon).", "PBEsol single point without a core hole, in VASP, from a semilocal warm-up (216 atoms): 646 s on 16 vCPUs (Intel Xeon)."]}